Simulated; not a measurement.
{"formula": "MgZn4Co6O16", "space_group": "Cm", "property": "refractive index and optical absorption", "method": {"name": "r²SCAN+U by independent particles, moved to HSE06's gap, without excitons, local fields, phonons or spin–orbit coupling", "program": "dft", "known_error": "We have no test on magnets, and in our tests on 54 other crystals with direct gaps over 1.2 eV, it missed the refractive index measured below the gap by 3% on average."}, "notes": ["HSE06 can hold up moments and open a false gap in a compound that is really a metal, as many with one d electron or a mixed valence are.", "The onsets share the error of HSE06's gap. In our tests on 44 magnetic insulators of 3d metals, HSE06 missed the measured gap, mostly an edge of absorption, by 0.7 eV on average, and was usually too wide.", "Coordinates of k are in the reciprocal axes of the conventional cell.", "The remaining notes are on the crystal's structure and ground state.", "In our tests on oxides, the gap in r²SCAN with a U missed measured ones by 0.5 eV on average, and was about as often too wide as too narrow.", "r²SCAN+U can choose the wrong magnetic order, or give one to a crystal that really has none.", "With a U, an order of the d orbitals can distort a crystal far more than it really does."], "caution": "Some of these results are doubtful; see the notes after them.", "values": {"refractive_index_at_long_wavelengths": 2.86, "electronic_permittivity": 8.17, "refractive_index_at_589_nm": 2.94, "refractive_index_at_589_nm_by_polarisation": {"at 17° from c": 2.81, "at 17° from a": 2.94, "along b": 3.06}, "birefringence_at_long_wavelengths": 0.277, "birefringence_at_589_nm": 0.252, "abbe_number": null, "onset_of_direct_absorption_at_1_per_μm_eV": 0.9, "onset_above_band_gap_eV": 0.06, "onset_of_direct_absorption_at_10_per_μm_eV": 1.82, "direct_absorption_at_589_nm_per_μm": 14, "efficiency_of_an_ideal_solar_cell_0.5_μm_thick_by_direct_absorption_percent": 25.8}, "structure": {"cell": {"a": 9.867, "b": 5.674, "c": 9.428, "beta": 90.08}, "sites": [["Mg", "2a", 0, 0, 0], ["Zn", "2a", 0.3302, 0, 0.0085], ["Zn", "2a", 0.3362, 0, 0.3897], ["Zn", "2a", 0.6631, 0, 0.4944], ["Zn", "2a", 0.6645, 0, 0.9016], ["Co", "2a", 0.1632, 0, 0.7072], ["Co", "2a", 0.8323, 0, 0.2251], ["Co", "4b", 0.0835, 0.2505, 0.2247], ["Co", "4b", 0.4143, 0.2514, 0.707], ["O", "2a", 0.1582, 0, 0.1108], ["O", "2a", 0.3303, 0, 0.6053], ["O", "2a", 0.4794, 0, 0.8256], ["O", "2a", 0.5197, 0, 0.3394], ["O", "2a", 0.6648, 0, 0.1123], ["O", "2a", 0.8399, 0, 0.611], ["O", "2a", 0.9972, 0, 0.8051], ["O", "2a", 0.9996, 0, 0.3245], ["O", "4b", 0.076, 0.2364, 0.6124], ["O", "4b", 0.2429, 0.2774, 0.3349], ["O", "4b", 0.2566, 0.2242, 0.8234], ["O", "4b", 0.4176, 0.2645, 0.115]], "relaxed_in": "r²SCAN+U (U = 2.3 eV on Co)", "starting_structure": "a calculated one from the Alexandria database"}, "ground_state": {"method": "r²SCAN+U", "program": "dft", "energy_above_hull_meV_per_atom": 141, "magnetic_order": "ferromagnetic", "kind_of_order_is_decided_in_this_method": false}, "notes_on_the_results": {"notes": ["Every transition is moved up by 0.74 eV, which makes the least direct gap 0.89 eV, as in HSE06. The band gap in HSE06 is 0.83 eV, and without a phonon or the flip of a spin nothing is absorbed between the two.", "The transition across r²SCAN+U's least direct gap, at a point near k = (1, 0.31, −0.5), is forbidden or nearly so: its Kane energy 2|p|²/m is under 0.01 eV. No transition at that point up to 3.0 eV higher has a mean Kane energy of 1 eV.", "The polarisations' onsets lie close together: their spread, from where one reaches 1 per μm to where all do, is 0.05 eV.", "Up to 8 eV, the mean ε₂, smoothed by 0.1 eV, has peaks of 2.1 at 1.1 eV and 6.8 at 4.9 eV.", "Light of 589 nm lies above the direct gap, so the index there is the real part of a complex one, which we haven't tested and which can change fast with the wavelength. The mean index doesn't rise from 656 nm to 486, where it is 3.35 and 2.73, so it has no Abbe number.", "Sunlight (AM1.5G) offers 52.7 mA/cm² above the band gap of 0.83 eV, of which a film 500 nm thick on a mirror, with no reflection at its front, absorbs 51.1 by direct transitions. With only the radiative loss of a perfect absorber with that gap, a film's efficiency would be 25.8%. That is as uncertain as the absorption near the edge.", "The shift exceeds the gap that it corrects, so the strength of the absorption near the edge is uncertain. Where that absorption is strong, the index is uncertain too, even at long wavelengths. In a magnet one shift for all transitions is crude, and those within an ion's own shell, which colour many such crystals, are missing.", "The remaining notes are on the crystal's structure and ground state.", "The crystal's structure is within 0.1 Å of space group P3m1.", "The crystal's relaxation began in space group P3m1 with 27 atoms in the primitive cell, and didn't keep that symmetry.", "The magnetic order is undecided, since the lowest states are too close to rank with confidence."]}, "run_times": {"this_property": ["HSE06 single point with band energies, 3 runs (27 atoms, 30 k-points, spin-polarised): from 2.8 min (bands at 10 k-points) to 5.0 min (bands at 14 k-points) on 16 vCPUs (AMD EPYC), summing to 13 min.", "PBEsol+U single point, 7 runs (27 atoms, 16 k-points, spin-polarised): 23 to 65 s each on 4 vCPUs (AMD EPYC), summing to 4.7 min.", "PBEsol+U search for the lowest filling of the orbitals (27 atoms, 16 k-points, spin-polarised, light settings): 9.4 min on 4 vCPUs (AMD EPYC).", "r²SCAN+U single point with independent-particle optics (27 atoms, 160 k-points, 40-point k-mesh for the optics, 225 bands, k·p interpolation between the k-points, spin-polarised): 2.1 min on 16 vCPUs (AMD EPYC).", "r²SCAN+U single point with independent-particle optics (27 atoms, 160 k-points, 1 k-point for the optics, 61 empty bands, spin-polarised): 6.0 min on 16 vCPUs (AMD EPYC).", "Together these used 6.5 vCPU-hours."]}}